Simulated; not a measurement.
{"series": "Defects between the atoms in AlN, at a charge of +5, as scatterers of heat", "what_changes": "the guest", "about": "These values are gathered from the members' own records, and the series may have further members that aren't given here. A pair of members is compared in the methods that have both. The methods disagree on it if two put it in opposite orders, each by more than any stated margin, and it's otherwise too close to tell if one is within that margin. Signs are counted likewise. A percentage is null where the mean size is within the margin. Agreement between methods doesn't show that they're right.", "quantities": [{"quantity": "the thermal resistivity that 1e20 defects per cm³ add at 300 K, in m K/kW"}, {"quantity": "the fall in the conductivity, as a mean over directions, at 300 K with 1e20 defects per cm³, in per cent"}]}